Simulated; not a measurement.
{"formula": "NiAl2Cl8", "space_group": "C2/c", "property": "relaxed structure and formation energy", "method": {"name": "r²SCAN+U+rVV10 (U = 2.4 eV on Ni)", "program": "dft", "known_error": "On oxides and halides with a U in our tests, it missed measured formation enthalpies by 0.03 eV per atom and volumes by 2% on average. Its competing phases and elements may have used any of our builds. Put on one zero, their energies agreed within 0.13 meV per atom in nine of ten, but about one magnetic run in fifty ended in another state."}, "notes": ["The hull is built from a list of measured and predicted phases of these elements, in the same method. Most of those were relaxed by a learned potential and then loosely by DFT, which in a few left the potential's cell as it was.", "The energies of the metals with a U, and of O₂, F₂ and Cl₂, each have a shift that is fitted to measured formation enthalpies.", "A label such as Cl1 counts that element's sites, in the structure's order.", "The formation energy is relative to Ni's fitted energy, fcc Al and Cl₂'s fitted energy.", "In our tests on five chlorides and bromides, the gap in r²SCAN with a U was up to 1.5 eV too narrow.", "r²SCAN+U+rVV10 can choose the wrong magnetic order, or give one to a crystal that really has none."], "caution": "Some of these results are doubtful; see the notes after them.", "structure": {"cell": {"a": 16.759, "b": 7.471, "c": 11.476, "beta": 131.48}, "sites": [["Ni", "4e", 0, -0.0048, 0.25], ["Al", "8f", 0.0874, 0.251, 0.5342], ["Cl", "8f", 0.0721, 0.2248, 0.1924], ["Cl", "8f", 0.0861, 0.2424, 0.7218], ["Cl", "8f", 0.1561, 0.0112, 0.5229], ["Cl", "8f", 0.1628, 0.4877, 0.5546]], "relaxed_in": "r²SCAN+U+rVV10 (U = 2.4 eV on Ni)", "before_relaxation": {"source": "a calculated one from the Materials Project", "space_group": "C2/c", "cell": {"a": 17.034, "b": 7.846, "c": 11.493, "beta": 130.26}, "sites": [["Ni", "4e", 0, 0.0038, 0.25], ["Al", "8f", 0.0836, 0.2439, 0.5314], ["Cl", "8f", 0.0697, 0.2202, 0.189], ["Cl", "8f", 0.0824, 0.2242, 0.7184], ["Cl", "8f", 0.1505, 0.0184, 0.515], ["Cl", "8f", 0.1567, 0.4712, 0.5549]]}}, "values": {"formation_energy_eV_per_atom": -1.538, "energy_above_hull_meV_per_atom": 33, "band_gap_eV": 3.25, "gap_is_direct": false, "least_direct_gap_eV": 3.29, "density_g_per_cm3": 2.45, "volume_Å3_per_atom": 24.46, "magnetic_order": "antiferromagnetic", "kind_of_order_is_decided_in_this_method": false, "net_moment_μB_per_formula_unit": 0.0, "dimensions_of_bonding": 1, "is_polar": false, "nearest_neighbours_Å": {"Al–Cl": 2.09, "Ni–Cl": 2.41}, "neighbours": {"Ni": "6 Cl (2 at 2.41, 2 at 2.43 and 2 at 2.44 Å) [NiCl₆ octahedron, angles 85 to 95°]", "Al": "4 Cl (1 at 2.09, 1 at 2.17 and 2 at 2.18 Å) [AlCl₄ tetrahedron, angles 98 to 113°]", "Cl1": "1 Al at 2.18 Å and 1 Ni at 2.43 Å (Al–Cl–Ni 87°)", "Cl2": "1 Al at 2.17 Å and 1 Ni at 2.44 Å (Al–Cl–Ni 123°)", "Cl3": "1 Al at 2.18 Å and 1 Ni at 2.41 Å (Al–Cl–Ni 88°)", "Cl4": "1 Al at 2.09 Å"}, "shortest_distances_of_other_pairs_Å": {"Ni–Al": 3.18}, "lowest_mixture_of_other_formulas": [{"formula": "AlCl3", "space_group": "C2/m", "share_of_atoms": 0.727, "formation_energy_eV_per_atom": -1.772, "structure_is_from": "the Materials Project"}, {"formula": "NiCl2", "space_group": "R-3m", "share_of_atoms": 0.273, "formation_energy_eV_per_atom": -1.039, "structure_is_from": "the Materials Project"}], "energy_above_that_mixture_meV_per_atom": 33}, "notes_on_the_results": {"notes": ["DFT reaches this structure both by itself and after a learned potential has taken the relaxation's first steps. No distortion of lower symmetry was looked for, except any that an order of spins or orbitals brings, so the crystal may be unstable against one.", "The lowest orders that were compared lie within 1 meV per magnetic atom of each other, so in this method the crystal would order only below about 10 K, if at all, unless other pairs of spins couple more strongly.", "Through its 6 Cl, Ni shares edges with 2 Al, and corners with 2 Al. Through its 4 Cl, Al shares an edge with 1 Ni, and a corner with 1 Ni.", "The strongest bonds, judged by their lengths, form chains, and the shortest contact between those is Cl–Cl at 3.55 Å.", "Learned potentials relaxed some other structures of this formula and put them higher, and DFT didn't calculate them, so one may still be lower.", "The magnetic order is undecided, since the lowest states are too close to rank with confidence.", "Occupations of the d shells' natural orbitals, out of 1 for each spin, with U = 2.4 eV on Ni: Ni, majority 1.00 × 5 and minority 1.00 × 3, 0.18, 0.16.", "The band gap is indirect, from Γ to the zone-boundary point k = (0.5, 0.5, 0). The least direct gap lies at Γ. Here k is in the reciprocal axes of the conventional cell."]}, "run_times": {"relaxation_and_ground_state": ["The learned potential PET-OMat, first guess at the structure, which DFT may not use (22 atoms): 9 s on 4 vCPUs (Intel Xeon).", "r²SCAN+U+rVV10 single point, 15 runs (spin-polarised): from 5 s (22 atoms, 18 k-points, light settings) to 21 s (44 atoms, 12 k-points, light settings) on 16 vCPUs (AMD EPYC), summing to 3.0 min.", "r²SCAN+U+rVV10 single point (22 atoms, 18 k-points, light settings): 14 s on 4 vCPUs (AMD EPYC).", "r²SCAN+U+rVV10 relaxation, 5 runs (22 atoms, spin-polarised): from 11 s (18 k-points, 2 steps) to 43 s (75 k-points, 2 steps) on 16 vCPUs (AMD EPYC), summing to 1.9 min.", "r²SCAN+U+rVV10 single point with band energies, 3 runs (22 atoms, 75 k-points, spin-polarised): from 34 s (bands at 15 k-points) to 49 s (bands at 35 k-points) on 16 vCPUs (AMD EPYC), summing to 2.2 min.", "Together these used 1.9 vCPU-hours."]}}